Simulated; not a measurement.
{"formula": "RbCaSbBr6", "space_group": "P312", "property": "Bader charges", "method": {"name": "r²SCAN+rVV10, with Bader's analysis of the density", "program": "our DFT code", "known_error": "In our tests on over 100 crystals, our DFT code's and VASP's mean charges of an element differed by 0.01 e in the median, and by about 0.3 e at most, in perchlorates, where our DFT code's match a calculation with all the electrons."}, "notes": ["A Bader charge is not an oxidation state: in a salt it's usually smaller, and in an alloy it also counts how the atoms share the space.", "Our own script averages the atoms' charges, and gives any maximum of the density on a bond between two like atoms of a non-metal or metalloid to those atoms.", "The values leave out spin–orbit coupling.", "The remaining notes are on the crystal's structure and ground state.", "The gap of a halide in r²SCAN+rVV10 is typically 25 to 35% too narrow, by our tests.", "With spin–orbit coupling a gap in r²SCAN+rVV10 is usually too narrow, so it needn't be nearer the real one than the gap without."], "structure": {"cell": {"a": 7.388, "c": 7.132}, "sites": [["Rb", "1a", 0, 0, 0], ["Ca", "1d", "1/3", "2/3", 0.5], ["Sb", "1f", "2/3", "1/3", 0.5], ["Br", "6l", 0.3784, 0.007, 0.731]], "relaxed_in": "r²SCAN+rVV10", "starting_structure": "a calculated one from the Alexandria database"}, "values": {"mean_charges_e": {"Rb": 0.86, "Ca": 1.56, "Sb": 1.46, "Br": -0.65}, "mean_basin_volumes_Å3": {"Rb": 29.6, "Ca": 13.8, "Sb": 20.5, "Br": 43.5}}, "ground_state": {"method": "r²SCAN+rVV10", "program": "our DFT code", "energy_above_hull_meV_per_atom": 32, "magnetic_order": "none"}, "notes_on_the_results": {"notes": ["The basins leave out 4% of the cell, where the density is under 0.001 electrons per bohr³."]}, "run_times": {"this_property": ["Our DFT code, r²SCAN+rVV10 single point with Bader charges (9 atoms, 150 k-points): 35 s on 4 vCPUs (Intel Xeon)."]}}